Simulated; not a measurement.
{"formula": "Tm2O3", "space_group": "Ia-3", "property": "infrared spectrum", "method": {"name": "r²SCAN, from the harmonic vibrations at Γ and the Born charges", "program": "our DFT code", "known_error": "In our tests of r²SCAN on 200 measured infrared and Raman lines of 41 crystals, half of the frequencies were within 1.6% and nine in ten within 7%, soft ones worst, but no intensity was compared with a measurement; none of those tests used our PAW files with 4f in the core."}, "notes": ["By symmetry, the optical modes are 4Ag + 4Eg + 14Tg, seen in Raman spectra alone; 16Tu, seen in infrared spectra alone; and 5Au + 5Eu, seen in neither.", "Only a few kinds of bond are examined in naming a mode's motion, so it may also stretch others.", "The lines are at their harmonic, transverse frequencies. Stability away from Γ wasn't calculated. Intensities are areas, averaged over directions and for a mole of the formula as it's written. A relative one has the largest as 100, and is null where symmetry forbids the line. Only the main shares of the kinetic energy are given.", "The remaining notes are on the crystal's structure and ground state.", "Tm is calculated as trivalent, with its 4f electrons held in the core, so their moment and levels are left out. Its PAW file is pslibrary's, regenerated with an added f projector that was set by agreement with VASP.", "Tm's empty 4f level may really lie below the conduction band, and narrow the gap.", "The gap in r²SCAN is usually too narrow, unless a real 4f level lies inside it."], "caution": "The crystal's structure or ground state is in some doubt; see the notes after the results.", "values": {"infrared_active_lines": 16, "strongest_line_cm-1": 292, "its_intensity_km_per_mol": 1621, "total_intensity_km_per_mol": 3704, "highest_polar_longitudinal_frequency_cm-1": 622, "lines": [{"frequency_cm-1": 85, "symmetry": "Au", "relative_intensity": null, "raman_active": false, "kinetic_energy": "Tm 96%"}, {"frequency_cm-1": 92, "symmetry": "Tu", "relative_intensity": 0, "raman_active": false, "kinetic_energy": "Tm 95%"}, {"frequency_cm-1": 100, "symmetry": "Eu", "relative_intensity": null, "raman_active": false, "kinetic_energy": "Tm 96%"}, {"frequency_cm-1": 100, "symmetry": "Tg", "relative_intensity": null, "raman_active": true, "kinetic_energy": "Tm 95%"}, {"frequency_cm-1": 105, "symmetry": "Tg", "relative_intensity": null, "raman_active": true, "kinetic_energy": "Tm 96%"}, {"frequency_cm-1": 118, "symmetry": "Tu", "relative_intensity": 0, "raman_active": false, "kinetic_energy": "Tm 97%"}, {"frequency_cm-1": 122, "symmetry": "Ag", "relative_intensity": null, "raman_active": true, "kinetic_energy": "Tm 95%"}, {"frequency_cm-1": 128, "symmetry": "Tu", "relative_intensity": 0, "raman_active": false, "kinetic_energy": "Tm 98%"}, {"frequency_cm-1": 135, "symmetry": "Tu", "relative_intensity": 0, "raman_active": false, "kinetic_energy": "Tm 99%"}, {"frequency_cm-1": 139, "symmetry": "Tg", "relative_intensity": null, "raman_active": true, "kinetic_energy": "Tm 97%"}, {"frequency_cm-1": 148, "symmetry": "Tu", "relative_intensity": 0, "raman_active": false, "kinetic_energy": "Tm 97%"}, {"frequency_cm-1": 149, "symmetry": "Eg", "relative_intensity": null, "raman_active": true, "kinetic_energy": "Tm 96%"}, {"frequency_cm-1": 178, "symmetry": "Au", "relative_intensity": null, "raman_active": false, "kinetic_energy": "Tm 96%"}, {"frequency_cm-1": 180, "symmetry": "Tg", "relative_intensity": null, "raman_active": true, "kinetic_energy": "Tm 96%"}, {"frequency_cm-1": 183, "symmetry": "Eu", "relative_intensity": null, "raman_active": false, "kinetic_energy": "Tm 96%"}, {"frequency_cm-1": 185, "symmetry": "Tu", "relative_intensity": 0, "raman_active": false, "kinetic_energy": "Tm 95%"}, {"frequency_cm-1": 185, "symmetry": "Tg", "relative_intensity": null, "raman_active": true, "kinetic_energy": "Tm 96%"}, {"frequency_cm-1": 224, "symmetry": "Tu", "relative_intensity": 0, "raman_active": false, "kinetic_energy": "Tm 100%"}, {"frequency_cm-1": 292, "symmetry": "Tu", "relative_intensity": 100, "raman_active": false, "kinetic_energy": "O 90%", "motion": "stretches Tm–O"}, {"frequency_cm-1": 319, "symmetry": "Au", "relative_intensity": null, "raman_active": false, "kinetic_energy": "O 97%", "motion": "stretches Tm–O"}, {"frequency_cm-1": 323, "symmetry": "Tu", "relative_intensity": 23, "raman_active": false, "kinetic_energy": "O 93%", "motion": "stretches Tm–O"}, {"frequency_cm-1": 329, "symmetry": "Tg", "relative_intensity": null, "raman_active": true, "kinetic_energy": "O 97%", "motion": "stretches Tm–O"}, {"frequency_cm-1": 337, "symmetry": "Tg", "relative_intensity": null, "raman_active": true, "kinetic_energy": "O 98%", "motion": "stretches Tm–O"}, {"frequency_cm-1": 338, "symmetry": "Tu", "relative_intensity": 25, "raman_active": false, "kinetic_energy": "O 96%", "motion": "stretches Tm–O"}, {"frequency_cm-1": 347, "symmetry": "Eg", "relative_intensity": null, "raman_active": true, "kinetic_energy": "O 99%", "motion": "stretches Tm–O"}, {"frequency_cm-1": 365, "symmetry": "Tg", "relative_intensity": null, "raman_active": true, "kinetic_energy": "O 98%", "motion": "stretches Tm–O"}, {"frequency_cm-1": 367, "symmetry": "Tu", "relative_intensity": 1, "raman_active": false, "kinetic_energy": "O 99%", "motion": "stretches Tm–O"}, {"frequency_cm-1": 371, "symmetry": "Eu", "relative_intensity": null, "raman_active": false, "kinetic_energy": "O 98%", "motion": "stretches Tm–O"}, {"frequency_cm-1": 374, "symmetry": "Tu", "relative_intensity": 65, "raman_active": false, "kinetic_energy": "O 95%", "motion": "stretches Tm–O"}, {"frequency_cm-1": 377, "symmetry": "Ag", "relative_intensity": null, "raman_active": true, "kinetic_energy": "O 97%", "motion": "stretches Tm–O"}, {"frequency_cm-1": 395, "symmetry": "Tg", "relative_intensity": null, "raman_active": true, "kinetic_energy": "O 96%", "motion": "stretches Tm–O"}, {"frequency_cm-1": 401, "symmetry": "Eg", "relative_intensity": null, "raman_active": true, "kinetic_energy": "O 97%", "motion": "stretches Tm–O"}, {"frequency_cm-1": 406, "symmetry": "Eu", "relative_intensity": null, "raman_active": false, "kinetic_energy": "O 97%", "motion": "stretches Tm–O"}, {"frequency_cm-1": 416, "symmetry": "Tg", "relative_intensity": null, "raman_active": true, "kinetic_energy": "O 98%", "motion": "stretches Tm–O"}, {"frequency_cm-1": 430, "symmetry": "Tu", "relative_intensity": 2, "raman_active": false, "kinetic_energy": "O 99%", "motion": "stretches Tm–O"}, {"frequency_cm-1": 445, "symmetry": "Ag", "relative_intensity": null, "raman_active": true, "kinetic_energy": "O 98%", "motion": "stretches Tm–O"}, {"frequency_cm-1": 454, "symmetry": "Tg", "relative_intensity": null, "raman_active": true, "kinetic_energy": "O 98%", "motion": "stretches Tm–O"}, {"frequency_cm-1": 458, "symmetry": "Au", "relative_intensity": null, "raman_active": false, "kinetic_energy": "O 97%", "motion": "stretches Tm–O"}, {"frequency_cm-1": 479, "symmetry": "Tu", "relative_intensity": 2, "raman_active": false, "kinetic_energy": "O 99%", "motion": "stretches Tm–O"}, {"frequency_cm-1": 492, "symmetry": "Tg", "relative_intensity": null, "raman_active": true, "kinetic_energy": "O 100%", "motion": "stretches Tm–O"}, {"frequency_cm-1": 508, "symmetry": "Tu", "relative_intensity": 0, "raman_active": false, "kinetic_energy": "O 99%", "motion": "stretches Tm–O"}, {"frequency_cm-1": 530, "symmetry": "Au", "relative_intensity": null, "raman_active": false, "kinetic_energy": "O 98%", "motion": "stretches Tm–O"}, {"frequency_cm-1": 548, "symmetry": "Tg", "relative_intensity": null, "raman_active": true, "kinetic_energy": "O 98%", "motion": "stretches Tm–O"}, {"frequency_cm-1": 574, "symmetry": "Tu", "relative_intensity": 9, "raman_active": false, "kinetic_energy": "O 97%", "motion": "stretches Tm–O"}, {"frequency_cm-1": 590, "symmetry": "Ag", "relative_intensity": null, "raman_active": true, "kinetic_energy": "O 100%", "motion": "stretches Tm–O"}, {"frequency_cm-1": 596, "symmetry": "Eg", "relative_intensity": null, "raman_active": true, "kinetic_energy": "O 100%", "motion": "stretches Tm–O"}, {"frequency_cm-1": 605, "symmetry": "Eu", "relative_intensity": null, "raman_active": false, "kinetic_energy": "O 98%", "motion": "stretches Tm–O"}, {"frequency_cm-1": 615, "symmetry": "Tg", "relative_intensity": null, "raman_active": true, "kinetic_energy": "O 98%", "motion": "stretches Tm–O"}]}, "structure": {"cell": {"a": 10.385}, "sites": [["Tm", "8a", 0, 0, 0], ["Tm", "24d", 0.2833, 0, 0.25], ["O", "48e", 0.0979, 0.1412, 0.6299]], "relaxed_in": "r²SCAN", "starting_structure": "a measured one from the Crystallography Open Database"}, "measured": ["The measured highest Raman-active phonon that isn't an LO mode is 604 cm⁻¹, by Raman scattering (quoted by Abrashev et al., Journal of Applied Physics, 2014).", "A measured frequency includes anharmonicity, which a harmonic one leaves out, and a mode that the measurement doesn't see can lie higher."], "ground_state": {"method": "r²SCAN", "program": "our DFT code", "energy_above_hull_meV_per_atom": 0, "magnetic_order_without_4f_moments": "none"}, "notes_on_the_results": {"notes": ["The Born charges, as means over directions and each element's atoms, are 3.62 for Tm and −2.41 for O. A line's dipole needn't follow from the mean Born charges, since their principal values run from 2.86 to 4.18 for Tm. A flat surface's strongest phonon polariton, at which the permittivity is −1, lies at 527 cm⁻¹, and most of its motion is that of lines of higher frequency than the one at 292 cm⁻¹.", "The remaining notes are on the crystal's structure and ground state.", "Learned potentials relaxed some other structures of this formula and put them higher, and DFT didn't calculate them, so one may still be lower."]}, "run_times": {"this_property": ["Our DFT code, r²SCAN DFPT Γ-point phonons, permittivity and Born charges with their ground state (40 atoms, 3×3×3 k-mesh): 9.1 min on 16 vCPUs (AMD EPYC)."]}}